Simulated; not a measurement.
{"formula": "Na2In2TeS6", "space_group": "C2/m", "property": "relaxed structure and formation energy", "method": {"name": "r²SCAN", "program": "dft", "known_error": "On compounds other than oxides and halides in our tests, it missed measured formation enthalpies by 0.06 eV per atom and volumes by 1.6% on average. Its competing phases and elements may have used any of our builds. Put on one zero, their energies agreed within 0.13 meV per atom in nine of ten, but about one magnetic run in fifty ended in another state."}, "notes": ["A learned potential took the relaxation's first steps, and DFT finished it. No distortion of lower symmetry was looked for, except any that an order of spins or orbitals brings, so the crystal may be unstable against one.", "The values with spin–orbit coupling rest on a further run, with no atom moved. All the others leave it out.", "The hull is built from a list of measured and predicted phases of these elements, in the same method. Most of those were relaxed by a learned potential and then loosely by DFT, which in a few left the potential's cell as it was.", "A label such as S1 counts that element's sites, in the structure's order.", "Our list of phases has no other structure of this formula, so none was compared.", "The gap in r²SCAN is typically 20 to 30% too narrow, by our tests."], "structure": {"cell": {"a": 6.607, "b": 11.413, "c": 7.135, "beta": 107.73}, "sites": [["Na", "4g", 0, 0.164, 0], ["In", "4h", 0, 0.3322, 0.5], ["Te", "2c", 0, 0, 0.5], ["S", "4i", 0.2659, 0, 0.2826], ["S", "8j", 0.2368, 0.1694, 0.7194]], "relaxed_in": "r²SCAN", "before_relaxation": {"source": "a calculated one from the Alexandria database", "space_group": "C2/m", "cell": {"a": 6.655, "b": 11.478, "c": 7.218, "beta": 107.68}, "sites": [["Na", "4g", 0, 0.1638, 0], ["In", "4h", 0, 0.3318, 0.5], ["Te", "2c", 0, 0, 0.5], ["S", "4i", 0.2652, 0, 0.2844], ["S", "8j", 0.236, 0.1691, 0.7185]]}}, "values": {"formation_energy_eV_per_atom": -0.773, "energy_above_hull_meV_per_atom": 32, "cohesive_energy_eV_per_atom": 3.22, "band_gap_eV": 1.78, "gap_is_direct": false, "least_direct_gap_eV": 2.29, "density_g_per_cm3": 3.86, "volume_Å3_per_atom": 23.29, "magnetic_order": "none", "formation_energy_with_spin_orbit_eV_per_atom": -0.768, "band_gap_with_spin_orbit_eV": 1.73, "least_direct_gap_with_spin_orbit_eV": 2.15, "dimensions_of_bonding": 3, "is_polar": false, "nearest_neighbours_Å": {"In–S": 2.62, "Te–S": 2.67, "Na–S": 2.89}, "neighbours": {"Na": "6 S (2 at 2.89 and 4 at 2.92 Å) [NaS₆ octahedron, angles 81 to 100°]", "In": "6 S (2 at 2.62, 2 at 2.65 and 2 at 2.67 Å) [InS₆ octahedron]", "Te": "6 S at 2.67 Å [TeS₆ octahedron]", "S1": "2 In at 2.65 Å, 1 Te at 2.67 Å and 2 Na at 2.92 Å", "S2": "2 In at 2.62 and 2.67 Å, 1 Te at 2.67 Å and 2 Na at 2.89 and 2.92 Å"}, "shortest_distances_of_other_pairs_Å": {"Na–Na": 3.74, "In–In": 3.8}, "lowest_mixture_of_other_formulas": [{"formula": "NaInS2", "space_group": "R-3m", "share_of_atoms": 0.727, "formation_energy_eV_per_atom": -1.107, "structure_is_from": "the Materials Project"}, {"formula": "S", "share_of_atoms": 0.182}, {"formula": "Te", "share_of_atoms": 0.091}], "energy_above_that_mixture_meV_per_atom": 32}, "notes_on_the_results": {"notes": ["Through its 6 S, Na shares edges with 3 Na, 4 In and 2 Te, and corners with 4 In and 2 Te. Through its 6 S, In shares edges with 4 Na, 3 In and 3 Te, and corners with 4 Na. Through its 6 S, Te shares edges with 4 Na and 6 In, and corners with 4 Na.", "The formation energy is relative to bcc Na, tetragonal In, trigonal Te and orthorhombic S₈.", "No moments survive from a start with parallel spins.", "The band gap is indirect, from a point near k = (0.25, 0.08, 0.19) to a point near k = (0.6, 0, −0.57). The least direct gap lies at the zone-boundary point k = (0, 0, 0.5). Here k is in the reciprocal axes of the conventional cell."]}, "run_times": {"relaxation_and_ground_state": ["The learned potential PET-MAD, first guess at the structure, which DFT may not use (11 atoms): 18 s on 4 vCPUs (Intel Xeon).", "r²SCAN single point, 3 runs (11 atoms): from 4 s (3×3×3 k-mesh) to 16 s (32 k-points, spin-polarised) on 4 vCPUs (AMD EPYC), summing to 31 s.", "r²SCAN relaxation (11 atoms, 32 k-points, 4 steps): 8 s on 4 vCPUs (AMD EPYC).", "r²SCAN single point with band energies (11 atoms, 32 k-points, bands at 85 k-points): 5 s on 16 vCPUs (AMD EPYC).", "r²SCAN single point with band energies, 2 runs (11 atoms, 32 k-points): 6 s (bands at 11 k-points) and 17 s (bands at 60 k-points) on 4 vCPUs.", "r²SCAN+SOC single point with band energies (11 atoms, 3×3×3 k-mesh, bands at 14 k-points): 12 s on 16 vCPUs (AMD EPYC).", "Together these used 9.9 vCPU-minutes."]}}